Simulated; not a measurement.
{"step": "CH3CHNHCH3* → CH3CNHCH3* + H*", "face": "Rh(111)", "about": "Part of a network of reactions for the thermal atomic layer deposition of Rh on itself. The slab was cut from the crystal at rev-vdW-DF2's lattice (a = 3.811 Å), and is 6.6 Å thick, with its lowest 50% of atoms held. In rev-vdW-DF2's tests of this slab with Cl, CO and an adatom, a finer k-mesh than the energies' moved an energy of adsorption by up to 0.01 eV (0.6%), a wider cell (where the site was the same) by 0.04 eV (2.1%), and more held layers by 0.06 eV (3.0%), where the percentages are of those energies' mean size. The clean slab has no moment in rev-vdW-DF2, but r²SCAN+rVV10 has a magnetic state that is 3 meV an atom lower, which isn't used.", "method": "Plane-wave PAW DFT in our DFT code. rev-vdW-DF2 made the structures and vibrations, from starts that learned potentials proposed, and r²SCAN+rVV10, optB88-vdW and RPBE are single points on those structures. optB88-vdW is close kin to rev-vdW-DF2, so their agreement shows little, and RPBE has no dispersion, so it binds large fragments too weakly. A star marks what is adsorbed. Each fragment is alone in its cell on a clean face, where a film that grows is crowded and rough. Energies are electronic, with no zero-point energy unless they say so. The slab is Rh64, with its lowest 32 atoms held, in a cell of 1.01 nm² by 25 Å, with a dipole correction. Its k-mesh is 2×2 shifted for structures and 3×3 shifted for energies, which are extrapolated from a Gaussian smearing of 0.2 eV. Each energy had a search for lower electronic states. rev-vdW-DF2's also tested for a magnet, and the other methods have spin only where it found one. Wavenumbers are with the slab held still, so by the reduced mass the stretch of a bond to one of its atoms is too low, by up to about half where that atom is much the lighter. Reactants and products are each at their lowest found, and apart, from runs that aren't among those timed here. Atoms count as bonded within 1.22 times the sum of their covalent radii plus 0.1 Å, and hollows of different stacking aren't told apart.", "search": "The learned potential PET-MAD began 18 scans and 40 guesses with the bonds half made, and refined the lowest, which it also tried at 24 other places. Another learned potential climbed from 32 copies of the lowest tops. DFT tried 1 of the lowest paths, and a lower one may exist. Moves between sites and conformers are taken to be faster than the step. One calculator jumped between all these structures, which is the likely cause of any warning on its trajectory's energy.", "known_errors": ["Against 15 barriers of small molecules on Ru, Rh, Ir and NiAl, derived from measurements (three are those of functionals that match molecular beams, one of them RPBE), the mean absolute error was 0.41 eV (46% of the mean size) in rev-vdW-DF2, 0.50 (55%) in r²SCAN+rVV10, 0.35 (39%) in optB88-vdW and 0.16 (18%) in RPBE. On average rev-vdW-DF2 put the 7 from the gas 0.56 eV (77%) too low, the 5 splittings on the surface 0.29 eV (31%) too low and the 3 recombinations 0.28 eV (22%) too high. In rev-vdW-DF2, 29 differences between them of over 0.2 eV (0.87 on average) were 58% off, and 86% had the right sign. So rev-vdW-DF2 missed our pass mark (0.2 eV and 25%, with differences under 50% off and 85% right in sign). RPBE met it. Trends between faces are barely tested. No measured case had a halogen, a precursor or a large ligand, or was on Mo or a silicide.", "A random 162 steps were searched again on PET-MAD alone, about three times as hard and from another seed. In rev-vdW-DF2 its top was over 0.1 eV lower (about 14% of a typical barrier) in 24, and that much higher in 11. Only 10 of the lower ones were converged saddles that lead to the products, and those were at most 0.5 eV lower.", "As a test of the program alone, VASP made r²SCAN+rVV10 single points on the same structures for 1099 steps of smaller fragments without spin. Its barriers differed from our DFT code's by a mean 0.004 eV (0.6% of their mean size), and by at most 0.03."], "outcome": "The top is a saddle that was converged on DFT's forces, with a negative curvature along its mode. DFT relaxations from its two sides gave the structures before and after it. Those could stop at 0.05 eV/Å, so either may be a shelf and no true minimum.", "top_above_the_reactants_eV": {"rev-vdW-DF2": 0.47, "r²SCAN+rVV10": 0.42, "optB88-vdW": 0.58, "RPBE": 0.63, "range": "0.21 eV, 40% of their mean size (0.16 eV without RPBE)"}, "reaction_energy_eV": {"rev-vdW-DF2": -0.2, "r²SCAN+rVV10": -0.27, "optB88-vdW": -0.09, "RPBE": -0.04, "range": "0.23 eV, 153% of their mean size (0.18 eV without RPBE)", "signs": "agree"}, "rates": {"about": "By transition-state theory, at kT/h over the highest in free energy of the top and the two sides, with no tunnelling, diffusion or count of equivalent paths. Where two fragments meet, a constant is per site, and is to be multiplied by both coverages. The adsorbate's atoms vibrate harmonically on a rigid slab, with imaginary modes and those under 50 cm⁻¹ raised to that, which understates the entropy of what is loosely bound.", "°C": [200, 300, 400], "forward": {"rev-vdW-DF2_zero_point_change_to_the_top_eV": -0.15, "rev-vdW-DF2_prefactor_over_the_top_at_300_°C_per_s": "2.4e+12", "log10_rate_constant_per_s": {"rev-vdW-DF2": [8.9, 9.6, 10.1], "r²SCAN+rVV10": [9.4, 10.0, 10.4], "optB88-vdW": [7.8, 8.6, 9.2], "RPBE": [7.2, 8.2, 8.8], "range": [2.2, 1.8, 1.6], "range_without_RPBE": [1.6, 1.4, 1.2]}}, "backward": {"rev-vdW-DF2_zero_point_change_to_the_top_eV": 0.02, "rev-vdW-DF2_prefactor_over_the_top_at_300_°C_per_s": "6.6e+12", "log10_rate_constant_per_s": {"rev-vdW-DF2": [5.5, 6.8, 7.7], "r²SCAN+rVV10": [5.2, 6.6, 7.5], "optB88-vdW": [5.5, 6.8, 7.7], "RPBE": [5.5, 6.8, 7.7], "range": [0.3, 0.2, 0.2], "range_without_RPBE": [0.3, 0.2, 0.2]}}}, "in_rev-vdW-DF2": {"apart": {"CH3CHNHCH3*": "C to 1 Rh; N to 1 Rh", "CH3CNHCH3*": "C to 2 Rh; N to 1 Rh", "H*": "H to 3 Rh"}, "along_the_path": {"before": {"eV_against_the_top_on_the_structures_mesh": -0.33, "parting_C5–H6_Å": 1.1, "bonded": "C to 1 Rh; N to 1 Rh"}, "top": {"eV_against_the_top_on_the_structures_mesh": 0.0, "parting_C5–H6_Å": 1.5, "bonded": "C to 2 Rh; H to 1 Rh; N to 1 Rh"}, "after": {"eV_against_the_top_on_the_structures_mesh": -0.72, "parting_C5–H6_Å": 2.98, "bonded": "C to 2 Rh; H to 3 Rh; N to 1 Rh"}}, "at_the_top": {"bonds_to_the_slab_Å": {"C5–Rh(s)": [2.09, 2.13], "H6–Rh(s)": [1.62], "N7–Rh(s)": [2.12]}, "own_bonds_Å": {"C1–C5": 1.52, "C5–N7": 1.49, "N7–C9": 1.48}, "bader_charge_e": -0.01, "bader_charges_e": {"C1": 0.03, "C5": 0.1, "N7": -0.93, "C9": 0.29}, "work_function_eV": {"clean": 5.43, "with_it": 4.24}, "d_band_centre_of_the_bonded_atoms_when_clean_eV": -1.77, "largest_move_of_a_slab_atom_Å": 0.14, "wavenumbers_cm-1": "722i 100 135 156 237 242 256 266 301 409 489 567 654 778 884 986 998 1034 1066 1112 1129 1342 1356 1382 1406 1412 1426 1437 1929 2886 2919 2974 2988 3002 3035 3291", "structure_Å": "C1 0.00 0.00 2.91; H2 0.18 -1.05 2.63; H3 0.64 0.23 3.79; H4 -1.06 0.09 3.21; C5 0.32 0.92 1.73; H6 1.79 0.63 1.76; N7 0.34 2.36 2.07; H8 1.26 2.64 2.43; C9 -0.72 2.86 2.97; H10 -1.70 2.57 2.56; H11 -0.61 2.44 3.98; H12 -0.67 3.95 3.00; Rh(s) -0.97 0.66 0.11; Rh(s) 1.70 0.64 0.14; Rh(s) 0.34 3.03 0.06"}}, "run_times": ["a search for a fragment's poses with the learned potential PET-MAD (76 atoms): 404 s on 16 vCPUs (Intel Xeon).", "a search for a step's saddles with the learned potential PET-MAD (76 atoms): 994 s on 16 vCPUs (AMD EPYC).", "rev-vdW-DF2 search for a saddle and its ends in our DFT code, with the learned potential PET-MAD choosing the steps (76 atoms): 610 s on 16 vCPUs (Intel Xeon).", "rev-vdW-DF2 relaxation of a slab in our DFT code (64 atoms): 27 s on 16 vCPUs (AMD EPYC).", "rev-vdW-DF2 single point on a slab in our DFT code, with a search for lower electronic states, 3 runs (64 to 76 atoms): 18 to 515 s each on 16 vCPUs (AMD EPYC).", "r²SCAN+rVV10 single point on a slab in our DFT code, with a search for lower electronic states, 2 runs (64 to 76 atoms): 101 to 258 s each on 16 vCPUs (AMD EPYC, Intel Xeon).", "optB88-vdW single point on a slab in our DFT code, with a search for lower electronic states, 2 runs (64 to 76 atoms): 40 to 191 s each on 16 vCPUs (AMD EPYC, Intel Xeon).", "RPBE single point on a slab in our DFT code, with a search for lower electronic states, 2 runs (64 to 76 atoms): 29 to 66 s each on 16 vCPUs (AMD EPYC, Intel Xeon).", "searches for saddles and their ends with a learned potential, and not DFT (76 atoms): 9 s on one shared H100.", "rev-vdW-DF2 force constants of an adsorbate by finite differences in our DFT code, 2 runs (76 atoms): 1,149 to 1,666 s each on 16 vCPUs (Intel Xeon)."]}